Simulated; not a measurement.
{"material": "AlP₀.₁₂₅Sb₀.₈₇₅/Zn₀.₈₇₅Mg₀.₁₂₅Te on InAs(110)", "family": "junctions between semiconductors of different families", "design": {"substrate": "InAs", "face": "110", "first": "AlP0.125Sb0.875", "second": "Zn0.875Mg0.125Te"}, "junction": "AlP₀.₁₂₅Sb₀.₈₇₅/Zn₀.₈₇₅Mg₀.₁₂₅Te on InAs(110)", "substrate": "InAs", "face": "110", "method": "VASP. Each layer is strained to the substrate's lattice and relaxed in r²SCAN+rVV10. Its band edges are HSE06's, plus the shift that spin–orbit coupling gives the valence edge in r²SCAN. A superlattice of the two, relaxed in r²SCAN, lines them up. An alloy's conduction edge is the centre of its lowest unfolded valley. Its valence edge comes from the centre of its cell's three top levels, split again by the standard three-band formula, with its parents' calculated splitting under this strain and the cell's own strength of spin–orbit coupling.", "check_against_measurements": {"summary": "Against 14 measured junctions between families, the barrier for holes missed by 0.38 eV on average and by up to 0.75. Ten have germanium or its tin alloy as one side, six of them from one laboratory, and all ten steps came out too large in size. Only two join a III–V to a II–VI, and both came out about 0.2 eV too small. The other two, with silicon and copper chloride, came out 0.6 eV too small, and silicon-rich layers were left out of these rules after that was seen. Ten were measured on (001), where the offset depends on the interface's make-up, and all were calculated on (110). Barriers for electrons missed by 0.34 on average, their changes were no better than predicting none, and the gaps weren't scored.", "properties": {"barrier for holes": {"bar": "missed, with values 0.38 eV off on average against a bar of 0.34, though its error in a change is 0.17 where predicting no change has 0.49", "least_change_taken_as_resolved": "0.65 eV"}}, "failed": {"barrier for electrons": "an error in a change of 0.34 eV, against a bar of 0.17 and 0.33 for predicting no change"}}, "limits": "The atoms are at rest and the interfaces abrupt. Each layer is taken as coherent and uniform, whether or not it could be grown so. This method's gaps are mostly too small, by up to about 0.3 eV in cubic III–V compounds, 0.5 in cubic II–VI ones and 0.9 in ZnO, so it can close a narrow gap that is really open. Real interfaces between families mix and dope each other, which is left out. Against the centre of the top levels in cells of 256 atoms, in r²SCAN without spin–orbit coupling, an alloy's valence edge was mostly within 0.04 eV, but up to 0.12 too low in alloys of very unlike anions, whose highest, partly localised level lay up to 0.18 above it. The small cell also mixes the valleys, so the conduction edge can lie 0.3 eV above the cell's lowest level, and is then uncertain by about 0.1.", "definition": "A barrier is the step in energy that a carrier meets in passing from the first layer into the second, as the mean of the superlattice's two interfaces. For electrons it is the second layer's conduction edge less the first's, and for holes the first layer's valence edge less the second's.", "barriers_eV": {"HSE06": {"electrons": 0.152, "holes": 0.509}, "HSE06 with spin–orbit coupling": {"electrons": 0.152, "holes": 0.433}}, "alignment_as_calculated": "of type I, with both carriers in the first layer, though its smaller barrier is near enough to zero for the method's error to change the type", "first_layer": {"material": "AlP0.125Sb0.875", "cell": "one special quasirandom structure of 32 atoms", "unstrained_a_by_Vegards_law_A": 6.077, "mean_strain_in_plane_percent": 0.15, "strain_along_growth_axis_percent": -0.13, "mean_tensile_stress_in_plane_GPa": 0.3, "mean_bond_lengths_A": {"Al–P": 2.446, "Al–Sb": 2.662}, "band_gap_eV": {"HSE06": 1.631, "HSE06 with spin–orbit coupling": 1.444}, "HSE06_valleys_above_conduction_edge_eV": {"X": [0.03, 0.03, 0.0], "Δ": [0.04, 0.06, 0.02], "L": [0.28, 0.27, 0.3, 0.31], "Γ": [0.59]}, "splitting_of_top_two_valence_bands_from_its_parents_under_this_strain_eV": 0.012, "small_cells_own_highest_level_above_the_valence_edge_eV": 0.018, "structure_before_relaxing": {"cell_A": [[8.607, 0.0, 0.0], [0.0, 12.172, 0.0], [0.0, 0.0, 8.587]], "symbols": ["Al", "P", "Al", "Sb", "Al", "Sb", "Al", "P", "Al", "Sb", "Al", "Sb", "Al", "Sb", "Al", "Sb", "Al", "Sb", "Al", "Sb", "Al", "Sb", "Al", "Sb", "Al", "Sb", "Al", "Sb", "Al", "Sb", "Al", "Sb"], "positions_A": [[0.0, 0.0, 1.073], [0.0, 1.522, 3.22], [2.152, 3.043, 3.22], [2.152, 4.564, 1.073], [0.0, 0.0, 5.367], [0.0, 1.522, 7.513], [2.152, 3.043, 7.513], [2.152, 4.564, 5.367], [0.0, 6.086, 1.073], [0.0, 7.608, 3.22], [2.152, 9.129, 3.22], [2.152, 10.65, 1.073], [0.0, 6.086, 5.367], [0.0, 7.608, 7.513], [2.152, 9.129, 7.513], [2.152, 10.65, 5.367], [4.303, 0.0, 1.073], [4.303, 1.522, 3.22], [6.455, 3.043, 3.22], [6.455, 4.564, 1.073], [4.303, 0.0, 5.367], [4.303, 1.522, 7.513], [6.455, 3.043, 7.513], [6.455, 4.564, 5.367], [4.303, 6.086, 1.073], [4.303, 7.608, 3.22], [6.455, 9.129, 3.22], [6.455, 10.65, 1.073], [4.303, 6.086, 5.367], [4.303, 7.608, 7.513], [6.455, 9.129, 7.513], [6.455, 10.65, 5.367]]}, "structure_after_relaxing": {"cell_A": [[8.607, 0.0, 0.0], [0.0, 12.172, 0.0], [0.0, 0.0, 8.583]], "symbols": ["Al", "P", "Al", "Sb", "Al", "Sb", "Al", "P", "Al", "Sb", "Al", "Sb", "Al", "Sb", "Al", "Sb", "Al", "Sb", "Al", "Sb", "Al", "Sb", "Al", "Sb", "Al", "Sb", "Al", "Sb", "Al", "Sb", "Al", "Sb"], "positions_A": [[0.026, 0.17, 1.238], [0.037, 1.575, 3.252], [2.014, 3.042, 3.356], [2.127, 4.51, 1.09], [0.004, 0.139, 5.214], [0.028, 1.552, 7.494], [2.135, 3.166, 7.35], [2.118, 4.512, 5.327], [0.008, 6.081, 1.071], [0.023, 7.564, 3.252], [2.15, 9.128, 3.22], [2.12, 10.699, 1.1], [0.151, 5.944, 5.361], [0.024, 7.565, 7.473], [2.128, 9.163, 7.511], [2.119, 10.697, 5.342], [4.285, 0.04, 1.082], [4.286, 1.579, 3.243], [6.616, 2.918, 3.236], [6.48, 4.521, 1.109], [4.305, 0.002, 5.356], [4.267, 1.567, 7.486], [6.46, 3.042, 7.505], [6.472, 4.537, 5.336], [4.294, 6.044, 1.092], [4.277, 7.562, 3.251], [6.454, 9.092, 3.243], [6.489, 10.696, 1.099], [4.138, 5.914, 5.339], [4.277, 7.564, 7.476], [6.478, 9.128, 7.488], [6.492, 10.696, 5.341]]}}, "second_layer": {"material": "Zn0.875Mg0.125Te", "cell": "one special quasirandom structure of 32 atoms", "unstrained_a_by_Vegards_law_A": 6.132, "mean_strain_in_plane_percent": -0.75, "strain_along_growth_axis_percent": 0.59, "mean_tensile_stress_in_plane_GPa": -0.7, "mean_bond_lengths_A": {"Mg–Te": 2.738, "Zn–Te": 2.635}, "band_gap_eV": {"HSE06": 2.291, "HSE06 with spin–orbit coupling": 2.029}, "HSE06_valleys_above_conduction_edge_eV": {"Γ": [0.0], "L": [0.5, 0.5, 0.39, 0.39], "Δ": [0.71, 0.71, 0.63], "X": [0.7, 0.73, 0.63]}, "splitting_of_top_two_valence_bands_from_its_parents_under_this_strain_eV": 0.055, "small_cells_own_highest_level_above_the_valence_edge_eV": -0.0, "structure_before_relaxing": {"cell_A": [[8.607, 0.0, 0.0], [0.0, 12.172, 0.0], [0.0, 0.0, 8.711]], "symbols": ["Zn", "Te", "Zn", "Te", "Zn", "Te", "Zn", "Te", "Zn", "Te", "Zn", "Te", "Zn", "Te", "Zn", "Te", "Zn", "Te", "Zn", "Te", "Mg", "Te", "Zn", "Te", "Zn", "Te", "Zn", "Te", "Zn", "Te", "Mg", "Te"], "positions_A": [[0.0, 0.0, 1.089], [0.0, 1.522, 3.267], [2.152, 3.043, 3.267], [2.152, 4.564, 1.089], [0.0, 0.0, 5.445], [0.0, 1.522, 7.622], [2.152, 3.043, 7.622], [2.152, 4.564, 5.445], [0.0, 6.086, 1.089], [0.0, 7.608, 3.267], [2.152, 9.129, 3.267], [2.152, 10.65, 1.089], [0.0, 6.086, 5.445], [0.0, 7.608, 7.622], [2.152, 9.129, 7.622], [2.152, 10.65, 5.445], [4.303, 0.0, 1.089], [4.303, 1.522, 3.267], [6.455, 3.043, 3.267], [6.455, 4.564, 1.089], [4.303, 0.0, 5.445], [4.303, 1.522, 7.622], [6.455, 3.043, 7.622], [6.455, 4.564, 5.445], [4.303, 6.086, 1.089], [4.303, 7.608, 3.267], [6.455, 9.129, 3.267], [6.455, 10.65, 1.089], [4.303, 6.086, 5.445], [4.303, 7.608, 7.622], [6.455, 9.129, 7.622], [6.455, 10.65, 5.445]]}, "structure_after_relaxing": {"cell_A": [[8.607, 0.0, 0.0], [0.0, 12.172, 0.0], [0.0, 0.0, 8.723]], "symbols": ["Zn", "Te", "Zn", "Te", "Zn", "Te", "Zn", "Te", "Zn", "Te", "Zn", "Te", "Zn", "Te", "Zn", "Te", "Zn", "Te", "Zn", "Te", "Mg", "Te", "Zn", "Te", "Zn", "Te", "Zn", "Te", "Zn", "Te", "Mg", "Te"], "positions_A": [[0.015, 0.029, 1.109], [0.009, 1.538, 3.274], [2.137, 3.067, 3.257], [2.139, 4.554, 1.101], [0.024, 0.027, 5.441], [-0.004, 1.516, 7.636], [2.133, 3.063, 7.651], [2.149, 4.527, 5.443], [0.017, 6.073, 1.11], [-0.0, 7.583, 3.262], [2.14, 9.119, 3.259], [2.149, 10.643, 1.093], [0.017, 6.063, 5.43], [0.074, 7.507, 7.637], [2.143, 9.112, 7.653], [2.092, 10.579, 5.458], [4.282, 0.027, 1.103], [4.302, 1.607, 3.193], [6.474, 3.084, 3.257], [6.465, 4.585, 1.093], [4.292, 0.047, 5.434], [4.303, 1.584, 7.708], [6.469, 3.078, 7.652], [6.454, 4.559, 5.453], [4.282, 6.069, 1.11], [4.299, 7.596, 3.272], [6.462, 9.114, 3.246], [6.451, 10.708, 1.154], [4.281, 6.065, 5.436], [4.237, 7.527, 7.635], [6.475, 9.111, 7.636], [6.523, 10.646, 5.372]]}}, "superlattice_before_relaxing": {"cell_A": [[8.607, 0.0, 0.0], [0.0, 12.172, 0.0], [0.0, 0.0, 34.613]], "symbols": ["Al", "P", "Al", "Sb", "Al", "Sb", "Al", "P", "Al", "Sb", "Al", "Sb", "Al", "Sb", "Al", "Sb", "Al", "Sb", "Al", "Sb", "Al", "Sb", "Al", "Sb", "Al", "Sb", "Al", "Sb", "Al", "Sb", "Al", "Sb", "Al", "P", "Al", "Sb", "Al", "Sb", "Al", "P", "Al", "Sb", "Al", "Sb", "Al", "Sb", "Al", "Sb", "Al", "Sb", "Al", "Sb", "Al", "Sb", "Al", "Sb", "Al", "Sb", "Al", "Sb", "Al", "Sb", "Al", "Sb", "Zn", "Te", "Zn", "Te", "Zn", "Te", "Zn", "Te", "Zn", "Te", "Zn", "Te", "Zn", "Te", "Zn", "Te", "Zn", "Te", "Zn", "Te", "Mg", "Te", "Zn", "Te", "Zn", "Te", "Zn", "Te", "Zn", "Te", "Mg", "Te", "Zn", "Te", "Zn", "Te", "Zn", "Te", "Zn", "Te", "Zn", "Te", "Zn", "Te", "Zn", "Te", "Zn", "Te", "Zn", "Te", "Zn", "Te", "Mg", "Te", "Zn", "Te", "Zn", "Te", "Zn", "Te", "Zn", "Te", "Mg", "Te"], "positions_A": [[0.026, 0.17, 1.238], [0.037, 1.575, 3.252], [2.014, 3.042, 3.356], [2.127, 4.51, 1.09], [0.004, 0.139, 5.214], [0.028, 1.552, 7.494], [2.135, 3.166, 7.35], [2.118, 4.512, 5.327], [0.008, 6.081, 1.071], [0.023, 7.564, 3.252], [2.15, 9.128, 3.22], [2.12, 10.699, 1.1], [0.151, 5.944, 5.361], [0.024, 7.565, 7.473], [2.128, 9.163, 7.511], [2.119, 10.697, 5.342], [4.285, 0.04, 1.082], [4.286, 1.579, 3.243], [6.616, 2.918, 3.236], [6.48, 4.521, 1.109], [4.305, 0.002, 5.356], [4.267, 1.567, 7.486], [6.46, 3.042, 7.505], [6.472, 4.537, 5.336], [4.294, 6.044, 1.092], [4.277, 7.562, 3.251], [6.454, 9.092, 3.243], [6.489, 10.696, 1.099], [4.138, 5.914, 5.339], [4.277, 7.564, 7.476], [6.478, 9.128, 7.488], [6.492, 10.696, 5.341], [0.026, 0.17, 9.821], [0.037, 1.575, 11.835], [2.014, 3.042, 11.94], [2.127, 4.51, 9.674], [0.004, 0.139, 13.797], [0.028, 1.552, 16.077], [2.135, 3.166, 15.933], [2.118, 4.512, 13.91], [0.008, 6.081, 9.654], [0.023, 7.564, 11.835], [2.15, 9.128, 11.803], [2.12, 10.699, 9.683], [0.151, 5.944, 13.944], [0.024, 7.565, 16.057], [2.128, 9.163, 16.095], [2.119, 10.697, 13.925], [4.285, 0.04, 9.665], [4.286, 1.579, 11.826], [6.616, 2.918, 11.819], [6.48, 4.521, 9.693], [4.305, 0.002, 13.94], [4.267, 1.567, 16.069], [6.46, 3.042, 16.089], [6.472, 4.537, 13.919], [4.294, 6.044, 9.675], [4.277, 7.562, 11.834], [6.454, 9.092, 11.826], [6.489, 10.696, 9.683], [4.138, 5.914, 13.922], [4.277, 7.564, 16.06], [6.478, 9.128, 16.071], [6.492, 10.696, 13.924], [0.015, 0.029, 18.275], [0.009, 1.538, 20.441], [2.137, 3.067, 20.423], [2.139, 4.554, 18.268], [0.024, 0.027, 22.608], [8.603, 1.516, 24.803], [2.133, 3.063, 24.818], [2.149, 4.527, 22.61], [0.017, 6.073, 18.277], [8.607, 7.583, 20.429], [2.14, 9.119, 20.426], [2.149, 10.643, 18.259], [0.017, 6.063, 22.597], [0.074, 7.507, 24.804], [2.143, 9.112, 24.819], [2.092, 10.579, 22.625], [4.282, 0.027, 18.27], [4.302, 1.607, 20.359], [6.474, 3.084, 20.423], [6.465, 4.585, 18.259], [4.292, 0.047, 22.601], [4.303, 1.584, 24.875], [6.469, 3.078, 24.818], [6.454, 4.559, 22.62], [4.282, 6.069, 18.277], [4.299, 7.596, 20.439], [6.462, 9.114, 20.413], [6.451, 10.708, 18.321], [4.281, 6.065, 22.603], [4.237, 7.527, 24.802], [6.475, 9.111, 24.803], [6.523, 10.646, 22.539], [0.015, 0.029, 26.998], [0.009, 1.538, 29.164], [2.137, 3.067, 29.146], [2.139, 4.554, 26.991], [0.024, 0.027, 31.331], [8.603, 1.516, 33.526], [2.133, 3.063, 33.541], [2.149, 4.527, 31.333], [0.017, 6.073, 27.0], [8.607, 7.583, 29.152], [2.14, 9.119, 29.149], [2.149, 10.643, 26.982], [0.017, 6.063, 31.32], [0.074, 7.507, 33.527], [2.143, 9.112, 33.542], [2.092, 10.579, 31.348], [4.282, 0.027, 26.993], [4.302, 1.607, 29.083], [6.474, 3.084, 29.146], [6.465, 4.585, 26.983], [4.292, 0.047, 31.324], [4.303, 1.584, 33.598], [6.469, 3.078, 33.541], [6.454, 4.559, 31.343], [4.282, 6.069, 27.0], [4.299, 7.596, 29.162], [6.462, 9.114, 29.136], [6.451, 10.708, 27.044], [4.281, 6.065, 31.326], [4.237, 7.527, 33.525], [6.475, 9.111, 33.526], [6.523, 10.646, 31.262]]}, "superlattice_after_relaxing": {"cell_A": [[8.607, 0.0, 0.0], [0.0, 12.172, 0.0], [0.0, 0.0, 34.613]], "symbols": ["Al", "P", "Al", "Sb", "Al", "Sb", "Al", "P", "Al", "Sb", "Al", "Sb", "Al", "Sb", "Al", "Sb", "Al", "Sb", "Al", "Sb", "Al", "Sb", "Al", "Sb", "Al", "Sb", "Al", "Sb", "Al", "Sb", "Al", "Sb", "Al", "P", "Al", "Sb", "Al", "Sb", "Al", "P", "Al", "Sb", "Al", "Sb", "Al", "Sb", "Al", "Sb", "Al", "Sb", "Al", "Sb", "Al", "Sb", "Al", "Sb", "Al", "Sb", "Al", "Sb", "Al", "Sb", "Al", "Sb", "Zn", "Te", "Zn", "Te", "Zn", "Te", "Zn", "Te", "Zn", "Te", "Zn", "Te", "Zn", "Te", "Zn", "Te", "Zn", "Te", "Zn", "Te", "Mg", "Te", "Zn", "Te", "Zn", "Te", "Zn", "Te", "Zn", "Te", "Mg", "Te", "Zn", "Te", "Zn", "Te", "Zn", "Te", "Zn", "Te", "Zn", "Te", "Zn", "Te", "Zn", "Te", "Zn", "Te", "Zn", "Te", "Zn", "Te", "Mg", "Te", "Zn", "Te", "Zn", "Te", "Zn", "Te", "Zn", "Te", "Mg", "Te"], "positions_A": [[0.032, 0.207, 1.346], [0.044, 1.66, 3.299], [2.009, 3.131, 3.436], [2.116, 4.51, 1.154], [0.001, 0.199, 5.239], [0.026, 1.626, 7.504], [2.133, 3.241, 7.383], [2.117, 4.604, 5.38], [0.014, 6.078, 1.102], [0.025, 7.641, 3.233], [2.154, 9.213, 3.2], [2.122, 10.752, 1.053], [0.148, 6.029, 5.362], [0.02, 7.639, 7.485], [2.125, 9.234, 7.528], [2.12, 10.757, 5.348], [4.295, 0.07, 1.18], [4.275, 1.671, 3.28], [6.617, 2.998, 3.244], [6.494, 4.534, 1.067], [4.305, 0.068, 5.374], [4.264, 1.64, 7.5], [6.457, 3.117, 7.518], [6.471, 4.616, 5.347], [4.292, 6.007, 1.138], [4.277, 7.629, 3.229], [6.454, 9.171, 3.283], [6.507, 10.805, 1.193], [4.138, 5.998, 5.342], [4.275, 7.639, 7.485], [6.474, 9.197, 7.529], [6.488, 10.757, 5.39], [0.021, 0.237, 9.82], [0.031, 1.647, 11.817], [2.01, 3.107, 11.942], [2.124, 4.589, 9.696], [-0.001, 0.231, 13.775], [0.029, 1.599, 16.055], [2.138, 3.193, 15.886], [2.112, 4.579, 13.908], [0.004, 6.156, 9.668], [0.018, 7.635, 11.852], [2.147, 9.202, 11.838], [2.117, 10.767, 9.705], [0.149, 6.019, 13.965], [0.026, 7.59, 16.104], [2.136, 9.162, 16.072], [2.112, 10.782, 13.963], [4.281, 0.109, 9.676], [4.283, 1.648, 11.832], [6.611, 2.991, 11.84], [6.476, 4.595, 9.711], [4.304, 0.087, 13.952], [4.26, 1.612, 16.101], [6.453, 3.068, 16.104], [6.471, 4.602, 13.956], [4.292, 6.119, 9.681], [4.273, 7.631, 11.841], [6.449, 9.164, 11.852], [6.484, 10.766, 9.712], [4.133, 5.972, 13.919], [4.27, 7.589, 16.055], [6.465, 9.102, 15.999], [6.492, 10.778, 13.942], [0.02, 0.021, 18.135], [0.005, 1.444, 20.392], [2.142, 2.974, 20.336], [2.147, 4.557, 18.2], [0.028, -0.036, 22.585], [8.61, 1.44, 24.792], [2.138, 2.994, 24.774], [2.15, 4.442, 22.547], [0.005, 6.109, 18.213], [8.603, 7.507, 20.44], [2.142, 9.019, 20.451], [2.152, 10.604, 18.313], [0.018, 5.984, 22.593], [0.061, 7.44, 24.792], [2.141, 9.03, 24.815], [2.09, 10.508, 22.626], [4.278, 0.027, 18.145], [4.306, 1.503, 20.334], [6.47, 2.984, 20.434], [6.454, 4.563, 18.309], [4.288, -0.036, 22.592], [4.305, 1.506, 24.857], [6.473, 2.993, 24.805], [6.457, 4.477, 22.614], [4.29, 6.129, 18.2], [4.308, 7.527, 20.446], [6.466, 9.044, 20.357], [6.449, 10.611, 18.211], [4.285, 5.985, 22.592], [4.241, 7.454, 24.788], [6.465, 9.06, 24.765], [6.525, 10.582, 22.485], [0.022, -0.034, 27.005], [0.013, 1.457, 29.194], [2.143, 2.999, 29.154], [2.142, 4.467, 26.971], [0.027, -0.084, 31.361], [8.609, 1.469, 33.553], [2.137, 3.048, 33.619], [2.155, 4.458, 31.348], [0.019, 5.992, 26.975], [8.61, 7.505, 29.127], [2.143, 9.039, 29.116], [2.152, 10.574, 26.965], [0.02, 5.986, 31.292], [0.065, 7.492, 33.478], [2.127, 9.15, 33.607], [2.099, 10.485, 31.318], [4.283, -0.041, 26.982], [4.301, 1.52, 29.092], [6.474, 2.998, 29.131], [6.467, 4.499, 26.967], [4.293, -0.057, 31.327], [4.322, 1.542, 33.569], [6.493, 3.083, 33.547], [6.455, 4.495, 31.307], [4.285, 5.988, 26.98], [4.302, 7.52, 29.143], [6.465, 9.038, 29.106], [6.456, 10.64, 27.018], [4.284, 6.001, 31.315], [4.234, 7.499, 33.527], [6.473, 9.145, 33.604], [6.52, 10.548, 31.253]]}, "run_times": ["r²SCAN+rVV10 relaxation of a strained layer in VASP, 2 runs (32 atoms): 1,053 to 2,280 s each on 16 vCPUs (AMD EPYC).", "r²SCAN and HSE06 levels of a strained layer in VASP, 2 runs (32 atoms): 767 to 2,726 s each on 16 vCPUs (AMD EPYC).", "r²SCAN levels of a strained layer, without and with spin–orbit coupling, in VASP, 2 runs (32 atoms): 417 to 1,415 s each on 16 vCPUs (AMD EPYC).", "r²SCAN relaxation of the superlattice in VASP (128 atoms): 2,681 s on 60 vCPUs (AMD EPYC)."]}